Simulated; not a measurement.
{"formula": "Zr2CuAs", "space_group": "Amm2", "property": "relaxed structure and formation energy", "method": {"name": "r²SCAN", "program": "dft", "known_error": "On compounds other than oxides and halides in our tests, it missed measured formation enthalpies by 0.06 eV per atom and volumes by 1.6% on average. Its competing phases and elements may have used any of our builds. Put on one zero, their energies agreed within 0.13 meV per atom in nine of ten, but about one magnetic run in fifty ended in another state."}, "notes": ["A learned potential took the relaxation's first steps, and DFT finished it. No distortion of lower symmetry was looked for, except any that an order of spins or orbitals brings, so the crystal may be unstable against one.", "The hull is built from a list of measured and predicted phases of these elements, in the same method. Most of those were relaxed by a learned potential and then loosely by DFT, which in a few left the potential's cell as it was.", "In our tests the cohesive energies of 22 transition metals missed by 0.4 eV per atom on average, and a compound carries its elements' errors in proportion.", "The states at the Fermi level are averaged over about 0.1 eV.", "A label such as Zr1 counts that element's sites, in the structure's order.", "The formation energy is relative to ω-Zr (lower in r²SCAN than its usual form), fcc Cu and black As (not its usual form)."], "values": {"formation_energy_eV_per_atom": -0.805, "energy_above_hull_meV_per_atom": 23, "cohesive_energy_eV_per_atom": 5.34, "band_gap_eV": 0.0, "states_at_fermi_level_per_eV_per_atom": 0.55, "unenhanced_sommerfeld_coefficient_mJ_per_K2_per_mol_of_atoms": 1.3, "density_g_per_cm3": 7.38, "volume_Å3_per_atom": 18.04, "magnetic_order": "none", "dimensions_of_bonding": 3, "is_polar": true, "nearest_neighbours_Å": {"Cu–As": 2.44, "Zr–Cu": 2.76}, "neighbours": {"Zr1": "3 Cu (1 at 2.77 and 2 at 3.00 Å), 4 As at 2.77 Å and 10 Zr at 3.36 to 3.77 Å", "Zr2": "4 Cu at 2.76 Å, 3 As (1 at 2.83 and 2 at 2.95 Å) and 6 Zr (4 at 3.36 and 2 at 3.58 Å)", "Cu": "2 As at 2.44 Å (101° apart) and 7 Zr (4 at 2.76, 1 at 2.77 and 2 at 3.00 Å)", "As": "2 Cu at 2.44 Å (101° apart) and 7 Zr (4 at 2.77, 1 at 2.83 and 2 at 2.95 Å)"}, "shortest_distances_of_other_pairs_Å": {"Cu–Cu": 3.76}, "lowest_mixture_of_other_formulas": [{"formula": "Zr7As4", "space_group": "C2/m", "share_of_atoms": 0.62, "formation_energy_eV_per_atom": -1.126, "structure_is_from": "the Materials Project"}, {"formula": "Zr14Cu51", "space_group": "P-6", "share_of_atoms": 0.319, "formation_energy_eV_per_atom": -0.176, "structure_is_from": "the Materials Project"}, {"formula": "Zr3As2", "space_group": "Pnma", "share_of_atoms": 0.061, "formation_energy_eV_per_atom": -1.201, "structure_is_from": "the Materials Project"}], "energy_above_that_mixture_meV_per_atom": 23}, "structure": {"cell": {"a": 3.761, "b": 3.765, "c": 10.192}, "sites": [["Zr", "2a", 0, 0, 0], ["Zr", "2b", 0.5, 0, 0.299], ["Cu", "2a", 0, 0, 0.7287], ["As", "2b", 0.5, 0, 0.5764]], "relaxed_in": "r²SCAN", "before_relaxation": {"source": "a calculated one from the Alexandria database", "space_group": "Amm2", "cell": {"a": 3.79, "b": 3.781, "c": 10.233}, "sites": [["Zr", "2a", 0, 0, 0], ["Zr", "2b", 0.5, 0, 0.2987], ["Cu", "2a", 0, 0, 0.7291], ["As", "2b", 0.5, 0, 0.5756]]}}, "notes_on_the_results": {"notes": ["Through its 4 As, Zr1 shares edges with 6 Zr, and corners with 12 Zr (Zr–As–Zr 74 to 147°). Through its 3 As, Zr2 shares edges with 2 Zr, and corners with 14 Zr (Zr–As–Zr 74 to 140°). That count leaves out Cu.", "Another structure of this formula, one from Alexandria in space group P2_1/m, lies 5 meV per atom below the crystal, which counts as a tie, and has nearly the same volume.", "No lower state came from starting with parallel or opposed spins."]}, "run_times": {"relaxation_and_ground_state": ["The learned potential PET-MAD, first guess at the structure, which DFT may not use (4 atoms): 13 s on 4 vCPUs (AMD EPYC).", "r²SCAN single point, 11 runs: from 5 s (4 atoms, 480 k-points, light settings) to 29 s (8 atoms, 240 k-points, spin-polarised, light settings) on 4 vCPUs, summing to 2.3 min.", "r²SCAN single point (8 atoms, 270 k-points, spin-polarised, light settings): 36 s on 16 vCPUs (Intel Xeon).", "r²SCAN relaxation (4 atoms, 540 k-points, 6 steps): 21 s on 4 vCPUs (Intel Xeon).", "r²SCAN relaxation (4 atoms, 2,880 k-points, 4 steps): 16 s on 16 vCPUs (AMD EPYC).", "r²SCAN single point with band energies (4 atoms, 648 k-points, bands at 491 k-points): 40 s on 4 vCPUs (Intel Xeon).", "Together these used 28 vCPU-minutes."]}}